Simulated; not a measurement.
{"formula": "CaLa4Ga5", "space_group": "P4/mmm", "property": "relaxed structure and formation energy", "method": {"name": "r²SCAN", "program": "dft", "known_error": "On alloys and other crystals with few anions or none in our tests, it missed measured formation enthalpies by 0.05 eV per atom and volumes by 1.5% on average. Its competing phases and elements may have used any of our builds. Put on one zero, their energies agreed within 0.13 meV per atom in nine of ten, but about one magnetic run in fifty ended in another state."}, "notes": ["A learned potential took the relaxation's first steps, and DFT finished it. No distortion of lower symmetry was looked for, except any that an order of spins or orbitals brings, so the crystal may be unstable against one.", "The hull is built from a list of measured and predicted phases of these elements, in the same method. Most of those were relaxed by a learned potential and then loosely by DFT, which in a few left the potential's cell as it was.", "The states at the Fermi level are averaged over about 0.1 eV.", "A label such as La1 counts that element's sites, in the structure's order.", "The formation energy is relative to fcc Ca, double hcp La and α-Ga.", "Our list of phases has no other structure of this formula, so none was compared."], "structure": {"cell": {"a": 3.744, "c": 18.815}, "sites": [["Ca", "1a", 0, 0, 0], ["La", "2g", 0, 0, 0.1941], ["La", "2g", 0, 0, 0.399], ["Ga", "1d", 0.5, 0.5, 0.5], ["Ga", "2h", 0.5, 0.5, 0.0933], ["Ga", "2h", 0.5, 0.5, 0.2987]], "relaxed_in": "r²SCAN", "before_relaxation": {"source": "a calculated one from the Alexandria database", "space_group": "P4/mmm", "cell": {"a": 3.746, "c": 18.884}, "sites": [["Ca", "1a", 0, 0, 0], ["La", "2g", 0, 0, 0.1956], ["La", "2g", 0, 0, 0.3997], ["Ga", "1d", 0.5, 0.5, 0.5], ["Ga", "2h", 0.5, 0.5, 0.0947], ["Ga", "2h", 0.5, 0.5, 0.2996]]}}, "values": {"formation_energy_eV_per_atom": -0.587, "energy_above_hull_meV_per_atom": 90, "cohesive_energy_eV_per_atom": 3.79, "band_gap_eV": 0.0, "states_at_fermi_level_per_eV_per_atom": 0.5, "unenhanced_sommerfeld_coefficient_mJ_per_K2_per_mol_of_atoms": 1.18, "density_g_per_cm3": 5.95, "volume_Å3_per_atom": 26.37, "magnetic_order": "none", "dimensions_of_bonding": 3, "is_polar": false, "nearest_neighbours_Å": {"Ca–Ga": 3.18, "La–Ga": 3.25}, "neighbours": {"Ca": "8 Ga at 3.18 Å and 2 La at 3.65 Å", "La1": "8 Ga (4 at 3.26 and 4 at 3.30 Å), 1 Ca at 3.65 Å and 5 La (4 at 3.74 and 1 at 3.85 Å)", "La2": "8 Ga (4 at 3.25 and 4 at 3.26 Å) and 6 La (4 at 3.74, 1 at 3.80 and 1 at 3.85 Å)", "Ga1": "8 La at 3.26 Å", "Ga2": "4 Ca at 3.18 Å and 4 La at 3.26 Å", "Ga3": "8 La (4 at 3.25 and 4 at 3.30 Å)"}, "shortest_distances_of_other_pairs_Å": {"Ga–Ga": 3.51, "Ca–Ca": 3.74}, "lowest_mixture_of_other_formulas": [{"formula": "La2Ga3", "space_group": "Cmcm", "share_of_atoms": 0.5, "formation_energy_eV_per_atom": -0.768, "structure_is_from": "Alexandria"}, {"formula": "CaLaGa", "space_group": "P6_3/mmc", "share_of_atoms": 0.3, "formation_energy_eV_per_atom": -0.516, "structure_is_from": "Alexandria"}, {"formula": "LaGa", "space_group": "Cmcm", "share_of_atoms": 0.2, "formation_energy_eV_per_atom": -0.69, "structure_is_from": "the Materials Project"}], "energy_above_that_mixture_meV_per_atom": 90}, "notes_on_the_results": {"notes": ["No lower state came from starting with parallel or opposed spins."]}, "run_times": {"relaxation_and_ground_state": ["The learned potential PET-MAD, first guess at the structure, which DFT may not use (10 atoms): 9 s on 4 vCPUs (AMD EPYC).", "r²SCAN single point, 8 runs (10 atoms): from 12 s (128 k-points, light settings) to 41 s (128 k-points, spin-polarised, light settings) on 4 vCPUs (AMD EPYC), summing to 3.0 min.", "r²SCAN single point, 4 runs (20 atoms, spin-polarised, light settings): from 11 s to 17 s (both of those: 64 k-points) on 16 vCPUs (AMD EPYC), summing to 55 s.", "r²SCAN relaxation (10 atoms, 144 k-points, 10 steps): 24 s on 16 vCPUs (AMD EPYC).", "r²SCAN single point with band energies (10 atoms, 256 k-points, bands at 100 k-points): 13 s on 16 vCPUs (AMD EPYC).", "Together these used 37 vCPU-minutes."]}}